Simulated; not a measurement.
{"formula": "La4CoRu3Si4", "space_group": "P-4m2", "property": "electric field gradients and quadrupole couplings", "method": {"name": "r²SCAN", "program": "dft", "known_error": "In our tests on 74 crystals, 83 quadrupole couplings of various elements lay typically 10% from the measured ones, and within 25% four times in five, though small ones can be far off."}, "notes": ["The gradients are for atoms at rest. Vzz is the tensor's principal value of largest size. A coupling is the size of eQVzz/h, for the isotope's tabulated quadrupole moment Q (Stone, IAEA, INDC(NDS)-0833, 2021). A site's number counts its element's sites in the structure's order.", "The remaining notes are on the crystal's structure and ground state.", "r²SCAN puts the magnetic metals Cr, Fe and Co too low in energy beside many of their compounds, so one that has been made can seem unstable, most of all where that element is among its competing phases."], "values": {"sites": {"La1": {"Vzz_1e21_V_per_m2": -0.81, "asymmetry": 0.28, "isotope": "139La", "quadrupole_coupling_size_MHz": 4.02, "highest_NQR_line_MHz": 0.854}, "La2": {"Vzz_1e21_V_per_m2": -4.47, "asymmetry": 0.12, "isotope": "139La", "quadrupole_coupling_size_MHz": 22.3, "highest_NQR_line_MHz": 4.77}, "Co": {"Vzz_1e21_V_per_m2": -6.62, "asymmetry": 0.0, "Vzz_axis": "along c", "isotope": "59Co", "quadrupole_coupling_size_MHz": 67.2, "highest_NQR_line_MHz": 14.4}, "Ru1": {"Vzz_1e21_V_per_m2": -3.17, "asymmetry": 0.0, "isotope": "101Ru", "quadrupole_coupling_size_MHz": 35.2, "highest_NQR_line_MHz": 10.6}, "Ru2": {"Vzz_1e21_V_per_m2": 6.68, "asymmetry": 0.0, "isotope": "101Ru", "quadrupole_coupling_size_MHz": 74.3, "highest_NQR_line_MHz": 22.3}, "Ru3": {"Vzz_1e21_V_per_m2": 5.63, "asymmetry": 0.0, "isotope": "101Ru", "quadrupole_coupling_size_MHz": 62.6, "highest_NQR_line_MHz": 18.8}, "Si1": {"Vzz_1e21_V_per_m2": 0.41, "asymmetry": 0.28}, "Si2": {"Vzz_1e21_V_per_m2": -0.7, "asymmetry": 0.75}}}, "structure": {"cell": {"a": 4.18, "c": 14.554}, "sites": [["La", "2g", 0, 0.5, 0.1552], ["La", "2g", 0, 0.5, 0.6574], ["Co", "1a", 0, 0, 0], ["Ru", "1b", 0.5, 0.5, 0], ["Ru", "1c", 0.5, 0.5, 0.5], ["Ru", "1d", 0, 0, 0.5], ["Si", "2g", 0, 0.5, 0.4187], ["Si", "2g", 0, 0.5, 0.9183]], "relaxed_in": "r²SCAN", "starting_structure": "a calculated one, made by putting other elements into a structure from the Materials Project or the Crystallography Open Database and relaxing it with the learned potential PET-OMat"}, "ground_state": {"method": "r²SCAN", "program": "dft", "energy_above_hull_meV_per_atom": 14, "magnetic_order": "none"}, "notes_on_the_results": {"notes": ["By Löwdin's projections, Co's d orbitals hold 7.94 electrons, and dxy + dx²−y² − (dxz + dyz)/2 − dz² is −0.24, with z along the axis of Vzz. These counts move charge from anions to cations, so they compare only between sites with like neighbours, and to about 0.03 electron. A positive imbalance makes Vzz more positive, but uneven p orbitals, which aren't counted, often outweigh it.", "At La1, La2, Ru1, Ru2, Ru3, Si1 and Si2, a coarser mesh of k-points may change the gradient by up to a quarter, or by 0.04 × 10²¹ V/m² where it is small."]}, "run_times": {"this_property": ["r²SCAN single point with electric field gradients (12 atoms, 726 k-points): 21 s on 16 vCPUs (AMD EPYC).", "r²SCAN single point with electric field gradients (12 atoms, 392 k-points): 52 s on 4 vCPUs (AMD EPYC).", "r²SCAN single point (12 atoms, 392 k-points): 65 s on 4 vCPUs (AMD EPYC).", "Together these used 13 vCPU-minutes."]}}